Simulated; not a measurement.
{"formula": "BaCaZn2In2", "space_group": "P-3m1", "property": "Bader charges", "method": {"name": "r²SCAN, with Bader's analysis of the density", "program": "our DFT code", "known_error": "In our tests on over 100 crystals, our DFT code's and VASP's mean charges of an element differed by 0.01 e in the median, and by about 0.3 e at most, in perchlorates, where our DFT code's match a calculation with all the electrons."}, "notes": ["A Bader charge is not an oxidation state: in a salt it's usually smaller, and in an alloy it also counts how the atoms share the space.", "Our own script averages the atoms' charges, and gives any maximum of the density on a bond between two like atoms of a non-metal or metalloid to those atoms.", "Electrons between the atoms, as in an electride, count as an atom's unless the density has a maximum there."], "structure": {"cell": {"a": 4.806, "c": 8.19}, "sites": [["Ba", "1a", 0, 0, 0], ["Ca", "1b", 0, 0, 0.5], ["Zn", "2d", "1/3", "2/3", 0.3097], ["In", "2d", "1/3", "2/3", 0.7001]], "relaxed_in": "r²SCAN", "starting_structure": "a calculated one from the Alexandria database"}, "values": {"mean_charges_e": {"Ba": 1.24, "Ca": 1.33, "Zn": -0.55, "In": -0.74}, "mean_basin_volumes_Å3": {"Ba": 31.3, "Ca": 14.2, "Zn": 25.3, "In": 33.8}}, "ground_state": {"method": "r²SCAN", "program": "our DFT code", "energy_above_hull_meV_per_atom": 15, "magnetic_order": "none"}, "run_times": {"this_property": ["Our DFT code, r²SCAN single point with Bader charges (6 atoms, 600 k-points): 11 s on 4 vCPUs (AMD EPYC)."]}}